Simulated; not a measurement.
{"material": "amorphous ScTaO₄ on GaN", "family": "amorphous insulators on GaN and silicon carbide", "design": {"channel": "GaN", "host": "Sc", "guest": "Ta", "share": 0.5, "nitrogen": 0}, "what": "one cell of amorphous ScTaO₄", "formula": "Sc17Ta17O68", "method": "Quenched from the melt with the learned potential PET-MAD, which also gave the vibrations, and relaxed with its cell in r²SCAN (our DFT code). The gap with vibrations is from one snapshot, so its difference from the gap at rest is noisy. A gap is at Γ. It passes over one filled level for every 20 anions, and up to as many empty ones that are spread over fewer than ten atoms. The optical permittivity is from r²SCAN in VASP.", "check_against_measurements": {"summary": "Barriers for holes were compared with 18 photoemission values from three groups, mostly of simple oxides on GaN. A change of insulator within one group's values was 0.63 eV off, against 1.03 eV for predicting no change, but among the metal oxides alone it was hardly better than predicting no change. Barriers for electrons failed the same check (1.6 eV off, no better than no change), and oxynitrides, the interface's own dipole and the other properties are unchecked.", "properties": {"barrier for holes": {"bar": "missed, with an error in a change of 0.63 eV, where 0.5 was allowed and predicting no change gives 1.03", "least_change_taken_as_resolved": "0.65 eV"}}, "failed": {"barrier for electrons": "an error in a change of 1.63 eV, against a bar of 0.50 and 1.60 for predicting no change"}}, "known_limit": "Against 12 measured cases on GaN and SiC, ten of this method's conduction edges were within about 0.8 eV, as often high as low. MgO's was about 3 eV too low, and that of an oxide of Al and Ti 1.5 eV too high. So a change in the barrier for electrons between insulators was no better than predicting none.", "caveats": ["By our own rule, a cell is partly crystallised if its cations' strongest Bragg peak is over half a perfect crystal's. Glassy ones have 0.15 to 0.4 of it, and some lie between.", "The hybrid's gaps of these glasses can miss those of real films by about 2 eV either way. Silica's is 9.9 eV against a measured 8.9 (Afanas'ev and Stesmans, 2000), and MgO's barriers on GaN are 2.3 eV for holes and 0.1 for electrons, against a measured 1.2 and 2.8 (Supardan and colleagues, 2019)."], "quench_ps": 13.8, "partly_crystallised": false, "density_g_cm3": 5.708, "optical_permittivity_zz": 3.897, "gap_ev": {"r2scan": 4.114, "hse06": 5.227, "dielectric_dependent_pbe0": 6.058, "dielectric_dependent_pbe0_with_vibrations": 5.892}, "cations": {"Sc": {"anions_around": 5.941, "median_bond_angstrom": 2.124}, "Ta": {"anions_around": 5.882, "median_bond_angstrom": 1.986}}, "largest_force_left_ev_angstrom": 0.027, "structure_from_learned_potential": {"lattice_angstrom": [[11.291, 0.0, 0.0], [0.0, 11.291, 0.0], [0.0, 0.0, 11.291]], "sites_fractional": [["O", 0.9919, 0.8271, 0.0865], ["Sc", 0.5338, 0.4937, 0.3116], ["Sc", 0.6852, 0.0654, 0.298], ["O", 0.7026, 0.8255, 0.9512], ["Sc", 0.6368, 0.6175, 0.5506], ["O", 0.8198, 0.562, 0.3348], ["O", 0.2121, 0.1542, 0.5671], ["Sc", 0.2228, 0.5957, 0.3764], ["O", 0.723, 0.332, 0.6495], ["O", 0.9635, 0.4572, 0.8155], ["Ta", 0.0162, 0.9444, 0.9584], ["O", 0.319, 0.1162, 0.3679], ["O", 0.2753, 0.7915, 0.7595], ["O", 0.7592, 0.077, 0.7117], ["O", 0.1953, 0.4179, 0.375], ["Ta", 0.3296, 0.1745, 0.6982], ["O", 0.8578, 0.0905, 0.2566], ["O", 0.6402, 0.4803, 0.1448], ["Ta", 0.5917, 0.8102, 0.0946], ["O", 0.8588, 0.0269, 0.9891], ["O", 0.1235, 0.3623, 0.9323], ["Sc", 0.6456, 0.2084, 0.7603], ["O", 0.3006, 0.1265, 0.8576], ["O", 0.5767, 0.6009, 0.7226], ["O", 0.9235, 0.6001, 0.1406], ["O", 0.0785, 0.4527, 0.5833], ["O", 0.9184, 0.8337, 0.8606], ["O", 0.9405, 0.121, 0.5439], ["O", 0.5357, 0.6881, 0.9875], ["O", 0.3529, 0.1134, 0.0892], ["Ta", 0.9181, 0.1486, 0.7121], ["Ta", 0.1671, 0.7195, 0.6555], ["Ta", 0.5252, 0.0784, 0.0465], ["O", 0.4858, 0.2133, 0.6814], ["O", 0.0051, 0.6892, 0.6226], ["O", 0.3535, 0.0038, 0.6745], ["O", 0.2674, 0.6748, 0.5338], ["Ta", 0.8109, 0.4659, 0.2034], ["O", 0.6079, 0.4481, 0.4719], ["Sc", 0.4528, 0.7527, 0.3753], ["O", 0.0615, 0.1074, 0.0382], ["O", 0.6088, 0.6556, 0.3632], ["O", 0.0394, 0.6006, 0.3615], ["O", 0.1249, 0.4953, 0.1349], ["O", 0.7305, 0.7428, 0.16], ["Ta", 0.6378, 0.3548, 0.026], ["Sc", 0.7598, 0.7557, 0.3513], ["O", 0.2672, 0.3324, 0.726], ["O", 0.7957, 0.7004, 0.5204], ["Ta", 0.0291, 0.7186, 0.2322], ["Sc", 0.8571, 0.7167, 0.9989], ["O", 0.3542, 0.8944, 0.4521], ["Ta", 0.7976, 0.4408, 0.7916], ["Ta", 0.1152, 0.3599, 0.2466], ["O", 0.4957, 0.8263, 0.2254], ["Sc", 0.7572, 0.9603, 0.8525], ["O", 0.0479, 0.2387, 0.337], ["O", 0.6457, 0.982, 0.1215], ["Ta", 0.6019, 0.7226, 0.8285], ["Ta", 0.1243, 0.4203, 0.7435], ["O", 0.9489, 0.3591, 0.1634], ["O", 0.1027, 0.9944, 0.3772], ["O", 0.3903, 0.5925, 0.328], ["O", 0.1552, 0.8839, 0.5855], ["Ta", 0.377, 0.2001, 0.2445], ["Sc", 0.2077, 0.1953, 0.9973], ["O", 0.4387, 0.3446, 0.288], ["O", 0.7139, 0.8187, 0.7309], ["Sc", 0.8514, 0.7135, 0.7103], ["O", 0.2299, 0.2725, 0.1642], ["Ta", 0.0097, 0.4803, 0.0051], ["Sc", 0.402, 0.8359, 0.6259], ["O", 0.6415, 0.3824, 0.8608], ["Sc", 0.8957, 0.1581, 0.1024], ["Sc", 0.053, 0.2789, 0.5092], ["Sc", 0.9247, 0.0001, 0.3926], ["O", 0.5222, 0.7519, 0.5415], ["O", 0.1798, 0.5761, 0.7554], ["O", 0.4884, 0.8376, 0.7881], ["O", 0.461, 0.9312, 0.9994], ["Sc", 0.9284, 0.5561, 0.5006], ["O", 0.0167, 0.628, 0.9455], ["O", 0.7332, 0.2362, 0.0767], ["Ta", 0.727, 0.3261, 0.4765], ["O", 0.997, 0.0379, 0.7988], ["O", 0.6121, 0.0933, 0.8998], ["O", 0.8282, 0.4487, 0.0008], ["O", 0.8372, 0.2648, 0.8191], ["Sc", 0.3361, 0.9324, 0.8592], ["O", 0.8915, 0.3703, 0.4809], ["O", 0.8118, 0.534, 0.6521], ["O", 0.7443, 0.3484, 0.2994], ["O", 0.04, 0.2654, 0.697], ["O", 0.7456, 0.9303, 0.3859], ["O", 0.1761, 0.9223, 0.9344], ["O", 0.5011, 0.269, 0.0286], ["Ta", 0.225, 0.9994, 0.4814], ["O", 0.9405, 0.819, 0.3266], ["O", 0.7734, 0.6191, 0.8559], ["O", 0.6796, 0.1744, 0.4457], ["O", 0.1877, 0.7338, 0.2548], ["O", 0.5303, 0.131, 0.2224]]}, "structure_after_r2scan": {"lattice_angstrom": [[11.714, 0.241, -0.314], [0.241, 10.709, -0.272], [-0.314, -0.272, 11.448]], "sites_fractional": [["O", 0.9898, 0.8208, 0.0917], ["Sc", 0.5464, 0.4924, 0.314], ["Sc", 0.6952, 0.0709, 0.2899], ["O", 0.6915, 0.8343, 0.9328], ["Sc", 0.6484, 0.6475, 0.5527], ["O", 0.8468, 0.5451, 0.3338], ["O", 0.2022, 0.1575, 0.5645], ["Sc", 0.2568, 0.6443, 0.3781], ["O", 0.7118, 0.3274, 0.6483], ["O", 0.9588, 0.4539, 0.8067], ["Ta", 0.0243, 0.9389, 0.9718], ["O", 0.3159, 0.102, 0.3614], ["O", 0.249, 0.8132, 0.7536], ["O", 0.7628, 0.0529, 0.7412], ["O", 0.2533, 0.4535, 0.3649], ["Ta", 0.32, 0.1592, 0.7014], ["O", 0.8667, 0.0973, 0.2841], ["O", 0.6651, 0.4873, 0.1174], ["Ta", 0.5938, 0.8209, 0.0775], ["O", 0.8799, 0.0401, 0.02], ["O", 0.1141, 0.3547, 0.9386], ["Sc", 0.6413, 0.2044, 0.7491], ["O", 0.2872, 0.0949, 0.8477], ["O", 0.5652, 0.5871, 0.7056], ["O", 0.8953, 0.5892, 0.1295], ["O", 0.0708, 0.4321, 0.5799], ["O", 0.9023, 0.841, 0.8736], ["O", 0.9226, 0.0857, 0.5572], ["O", 0.5383, 0.6898, 0.9734], ["O", 0.3575, 0.1367, 0.0818], ["Ta", 0.9167, 0.1248, 0.7222], ["Ta", 0.1574, 0.7167, 0.6532], ["Ta", 0.5244, 0.107, 0.055], ["O", 0.4735, 0.1912, 0.7066], ["O", 0.9981, 0.6906, 0.6273], ["O", 0.3418, 0.9952, 0.6163], ["O", 0.2739, 0.6557, 0.5586], ["Ta", 0.814, 0.446, 0.1992], ["O", 0.6055, 0.467, 0.4811], ["Sc", 0.4798, 0.7799, 0.3564], ["O", 0.0783, 0.1002, 0.0587], ["O", 0.6245, 0.6616, 0.3534], ["O", 0.0645, 0.5782, 0.3504], ["O", 0.1056, 0.5263, 0.1348], ["O", 0.7314, 0.756, 0.1459], ["Ta", 0.6611, 0.343, 0.01], ["Sc", 0.7746, 0.7388, 0.3361], ["O", 0.2529, 0.3205, 0.7419], ["O", 0.8079, 0.7013, 0.5085], ["Ta", 0.0378, 0.6978, 0.2148], ["Sc", 0.843, 0.7213, 1.0], ["O", 0.3233, 0.8478, 0.4235], ["Ta", 0.7929, 0.4374, 0.7833], ["Ta", 0.1295, 0.4118, 0.274], ["O", 0.5047, 0.8506, 0.2039], ["Sc", 0.7557, 0.9959, 0.9088], ["O", 0.0629, 0.2934, 0.3548], ["O", 0.6593, 0.003, 0.1042], ["Ta", 0.5938, 0.7144, 0.812], ["Ta", 0.1091, 0.4131, 0.7382], ["O", 0.9611, 0.3587, 0.161], ["O", 0.0838, 0.0385, 0.3937], ["O", 0.4103, 0.6176, 0.3187], ["O", 0.1444, 0.8691, 0.5531], ["Ta", 0.3671, 0.2051, 0.2522], ["Sc", 0.2015, 0.2015, 0.0069], ["O", 0.4445, 0.34, 0.3071], ["O", 0.6942, 0.78, 0.7015], ["Sc", 0.8527, 0.7171, 0.7198], ["O", 0.2243, 0.2886, 0.1767], ["Ta", 0.9939, 0.4713, 0.9995], ["Sc", 0.3872, 0.8105, 0.6137], ["O", 0.6437, 0.3825, 0.8497], ["Sc", 0.9293, 0.1647, 0.1462], ["Sc", 0.0353, 0.2338, 0.5109], ["Sc", 0.9223, 0.9718, 0.4013], ["O", 0.5229, 0.777, 0.5296], ["O", 0.1648, 0.5752, 0.7594], ["O", 0.4667, 0.8264, 0.7788], ["O", 0.4755, 0.9518, 0.9843], ["Sc", 0.9277, 0.5477, 0.501], ["O", 0.994, 0.627, 0.9466], ["O", 0.768, 0.2591, 0.1127], ["Ta", 0.7182, 0.3308, 0.476], ["O", 0.0115, 0.0271, 0.8187], ["O", 0.6339, 0.1494, 0.9259], ["O", 0.8329, 0.422, 0.9745], ["O", 0.8386, 0.2568, 0.8106], ["Sc", 0.3262, 0.91, 0.885], ["O", 0.8773, 0.3507, 0.4863], ["O", 0.8128, 0.5352, 0.6482], ["O", 0.71, 0.37, 0.3056], ["O", 0.029, 0.2449, 0.6976], ["O", 0.7495, 0.9235, 0.3698], ["O", 0.1786, 0.8948, 0.9633], ["O", 0.5187, 0.2958, 0.0538], ["Ta", 0.2238, 0.993, 0.4706], ["O", 0.9481, 0.7947, 0.3225], ["O", 0.7643, 0.6141, 0.8547], ["O", 0.67, 0.1729, 0.4415], ["O", 0.1809, 0.7488, 0.2461], ["O", 0.5215, 0.1223, 0.2249]]}, "run_times": ["r²SCAN and HSE06 on the channel's crystal in our DFT code (4 atoms): 11 s on 16 vCPUs (Intel Xeon).", "melt, quench and vibrations of the glass with PET-MAD, 6 runs (102 atoms): 1,487 to 1,581 s each on 4 vCPUs (AMD EPYC).", "r²SCAN relaxation of the glass in our DFT code, 6 runs (102 atoms): 207 to 460 s each on 16 vCPUs (AMD EPYC).", "levels of the glass in our DFT code, once with HSE06 and twice with dielectric-dependent PBE0, 6 runs (102 atoms): 228 to 411 s each on 16 vCPUs (AMD EPYC).", "melt and quench of the insulator on the channel with PET-MAD, 10 runs (285 atoms): 631 to 4,311 s each on 16 vCPUs (AMD EPYC, Intel Xeon).", "r²SCAN relaxation of the stack in our DFT code, 10 runs (375 atoms): 412 to 736 s each on 16 vCPUs (AMD EPYC, Intel Xeon)."]}